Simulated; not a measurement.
{"formula": "Ba3Ag2P4", "space_group": "C2/m", "property": "relaxed structure and formation energy", "method": {"name": "r²SCAN+rVV10", "program": "dft"}, "notes": ["A learned potential took the relaxation's first steps, and DFT finished it. No distortion of lower symmetry was looked for, except any that an order of spins or orbitals brings, so the crystal may be unstable against one.", "The hull is built from a list of measured and predicted phases of these elements, in the same method. Most of those were relaxed by a learned potential and then loosely by DFT, which in a few left the potential's cell as it was.", "In our tests the cohesive energies of 22 transition metals missed by 0.4 eV per atom on average, and a compound carries its elements' errors in proportion.", "The states at the Fermi level are averaged over about 0.1 eV.", "A label such as Ba1 counts that element's sites, in the structure's order.", "The formation energy is relative to bcc Ba, fcc Ag and black P (measured enthalpies usually start from red P or else from white P, which lies higher).", "Our list of phases has no other structure of this formula, so none was compared."], "values": {"formation_energy_eV_per_atom": -0.848, "energy_above_hull_meV_per_atom": 85, "cohesive_energy_eV_per_atom": 3.87, "band_gap_eV": 0.0, "states_at_fermi_level_per_eV_per_atom": 0.36, "unenhanced_sommerfeld_coefficient_mJ_per_K2_per_mol_of_atoms": 0.85, "density_g_per_cm3": 5.56, "volume_Å3_per_atom": 24.93, "magnetic_order": "none", "dimensions_of_bonding": 3, "is_polar": false, "nearest_neighbours_Å": {"P–P": 2.29, "Ag–P": 2.51, "Ba–P": 3.17}, "neighbours": {"Ba1": "8 P (2 at 3.25, 2 at 3.42 and 4 at 3.47 Å) and 4 Ag at 3.44 Å", "Ba2": "8 P at 3.17 to 3.49 Å and 4 Ag (1 at 3.32, 1 at 3.39 and 2 at 3.44 Å)", "Ag": "3 P (1 at 2.51 and 2 at 2.59 Å) [AgP₃ trigonal plane]", "P1": "1 P at 2.29 Å, 2 Ag at 2.59 Å and 6 Ba at 3.37 to 3.45 Å", "P2": "2 P at 2.43 Å, 1 Ag at 2.51 Å and 6 Ba at 3.17 to 3.49 Å"}, "lowest_mixture_of_other_formulas": [{"formula": "BaAgP", "space_group": "P6_3/mmc", "share_of_atoms": 0.667, "formation_energy_eV_per_atom": -0.892, "structure_is_from": "the Materials Project"}, {"formula": "BaP2", "space_group": "P2_1/c", "share_of_atoms": 0.333, "formation_energy_eV_per_atom": -1.016, "structure_is_from": "the Materials Project"}], "energy_above_that_mixture_meV_per_atom": 85}, "structure": {"cell": {"a": 11.704, "b": 4.495, "c": 8.564, "beta": 95.09}, "sites": [["Ba", "2a", 0, 0, 0], ["Ba", "4i", 0.3359, 0, 0.3272], ["Ag", "4i", 0.3864, 0, 0.7236], ["P", "4i", 0.0578, 0, 0.399], ["P", "4i", 0.2736, 0, 0.9597]], "relaxed_in": "r²SCAN+rVV10", "before_relaxation": {"source": "a calculated one from the Alexandria database", "space_group": "C2/m", "cell": {"a": 11.86, "b": 4.544, "c": 8.654, "beta": 94.83}, "sites": [["Ba", "2a", 0, 0, 0], ["Ba", "4i", 0.3359, 0, 0.3278], ["Ag", "4i", 0.3861, 0, 0.7245], ["P", "4i", 0.057, 0, 0.3989], ["P", "4i", 0.2732, 0, 0.9609]]}}, "notes_on_the_results": {"notes": ["Through its 8 P, Ba1 shares faces with 6 Ba, edges with 6 Ba and 4 Ag, and corners with 8 Ba and 2 Ag. Through its 8 P, Ba2 shares faces with 6 Ba, edges with 6 Ba and 4 Ag, and corners with 8 Ba and 5 Ag. Through its 3 P, Ag shares edges with 6 Ba, and corners with 6 Ba and 2 Ag (Ag–P–Ag 120°).", "No lower state came from starting with parallel or opposed spins."], "on_the_method": {"known_error": "On compounds with a large volume per atom in our tests, it missed measured formation enthalpies by 0.06 eV per atom and volumes by 1.7% on average. Its competing phases and elements may have used any of our builds. Put on one zero, their energies agreed within 0.13 meV per atom in nine of ten, but about one magnetic run in fifty ended in another state."}}, "run_times": {"relaxation_and_ground_state": ["The learned potential PET-MAD, first guess at the structure, which DFT may not use (9 atoms): 12 s on 4 vCPUs (Intel Xeon).", "r²SCAN+rVV10 single point, 4 runs (9 atoms): from 12 s (50 k-points, spin-polarised) to 13 s (192 k-points, light settings) on 4 vCPUs (AMD EPYC), summing to 49 s.", "r²SCAN+rVV10 single point, 8 runs: from 7 s (9 atoms, 162 k-points, spin-polarised, light settings) to 24 s (18 atoms, 96 k-points, spin-polarised, light settings) on 16 vCPUs (AMD EPYC), summing to 1.7 min.", "r²SCAN+rVV10 relaxation (9 atoms, 200 k-points, 5 steps): 11 s on 16 vCPUs (AMD EPYC).", "r²SCAN+rVV10 single point with band energies (9 atoms, 225 k-points, bands at 264 k-points): 20 s on 16 vCPUs (AMD EPYC).", "Together these used 40 vCPU-minutes."]}}